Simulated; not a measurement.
{"formula": "BaMg6Ga4", "space_group": "P-6m2", "property": "plasma frequency and Fermi velocity", "method": {"name": "r²SCAN", "program": "The DFT code and BoltzTraP2 26.3.1", "known_error": "In our tests on 28 metals, its plasma frequencies missed the measured ones by 13% in the median and were mostly too high, most of all in the magnets Fe and FeSn, at 1.7 and 2.6 times the measured."}, "notes": ["BoltzTraP2 interpolated the bands from 209 irreducible k-points. The sums over the Fermi surface are at 300 K, without spin–orbit coupling. The plasma frequency is Drude's, unscreened. All electrons are taken to have one mean free path λ, which isn't calculated. Correlations that make electrons heavier are left out."], "values": {"plasma_frequency_eV": 3.62, "rms_fermi_velocity_1e5_m_per_s": 6.5, "resistivity_times_mean_free_path_1e-16_ohm_m2": 25.2, "lowest_plasma_frequency_eV": 3.35, "highest_plasma_frequency_eV": 4.1, "resistivity_times_mean_free_path_along_best_axis_1e-16_ohm_m2": 19.9, "resistivity_times_mean_free_path_along_worst_axis_1e-16_ohm_m2": 29.1}, "structure": {"cell": {"a": 7.92, "c": 4.492}, "sites": [["Ba", "1a", 0, 0, 0], ["Mg", "3j", 0.5328, 0.4672, 0], ["Mg", "3k", 0.2066, 0.7934, 0.5], ["Ga", "1c", "1/3", "2/3", 0], ["Ga", "3k", 0.7904, 0.2096, 0.5]], "relaxed_in": "r²SCAN", "starting_structure": "a calculated one from the Open Quantum Materials Database"}, "ground_state": {"method": "r²SCAN", "program": "dft", "energy_above_hull_meV_per_atom": 0, "magnetic_order": "none"}, "notes_on_the_results": {"notes": ["The plasma frequency is 3.35 eV in the ab plane and 4.10 along c, with a root mean square of 3.62. On their own k-mesh, these sums have 0.26 states per eV and atom at the Fermi level.", "The resistivity times λ is 29.1 × 10⁻¹⁶ Ω m² in the ab plane and 19.9 along c, with a harmonic mean of 25.2."]}, "run_times": {"this_property": ["r²SCAN single point with band energies (11 atoms, 225 k-points, bands at 42 k-points): 31 s on 4 vCPUs (AMD EPYC).", "r²SCAN single point with band energies, 4 runs (11 atoms, 225 k-points): from 19 s (bands at 96 k-points) to 23 s (bands at 320 k-points) on 16 vCPUs (AMD EPYC), summing to 88 s.", "BoltzTraP2, band interpolation and Boltzmann transport, 3 runs (11 atoms, 7 bands): from 6 s (42 irreducible k-points) to 6 s (209 irreducible k-points) on 4 vCPUs (AMD EPYC), summing to 18 s.", "Together these used 27 vCPU-minutes."]}}